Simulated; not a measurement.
{"formula": "ScNiAs", "space_group": "P6_3mc", "property": "orbital make-up of the electronic states", "method": {"name": "r²SCAN, with Löwdin's projections of the states", "program": "our DFT code", "known_error": "In our tests on 61 crystals, our DFT code and VASP agreed within 0.05 eV on a centre and 1 point on a share nine times in ten, but another choice of orbitals often changes a share by 10 to 60% of itself, and typically moves a centre by 0.1 eV, or by 0.3 for an early metal's d and 0.7 for a metal's p."}, "notes": ["Our DFT code projects the states on free atoms' orbitals, made orthogonal by Löwdin's method, and our own script averages over energy, so counts and shares are approximate.", "A shell's centre is the mean energy of the middle 80% of its filled states, over all its element's atoms, and its marks are the means around their 10% and 90% points. Its count includes its share of the bonds, so a formally empty shell has one too.", "Energies are from the Fermi level, and states are counted down to −12 eV, or −17 for Sc 3d, As 4s and As 4p. A shell may have gaps between its marks, so its centre is a mean and needn't be a level. Weight in a distant band can pull a mark far out, and the centre too.", "Densities of states are of both spins, and are converged to about 5%, except beside narrow peaks and in dips. Those at the Fermi level are averaged over about 0.1 eV, so beside a steep edge they take in its tail.", "The rest of the states lies in shells that aren't named, such as most elements' outer s, or in no orbital, as between the atoms. Most metals' empty p shells aren't projected on, so their neighbours' counts and shares take in part of that weight.", "The d shell of Sc is wide enough to take in part of the neighbours' states, so its weight in the filled states and at the Fermi level can be too high."], "caution": "The crystal's structure or ground state is in some doubt; see the notes after the results.", "structure": {"cell": {"a": 4.028, "c": 6.587}, "sites": [["Sc", "2a", 0, 0, 0], ["Ni", "2b", "1/3", "2/3", 0.1722], ["As", "2b", "1/3", "2/3", 0.7746]], "relaxed_in": "r²SCAN", "starting_structure": "a calculated one from the Open Quantum Materials Database"}, "values": {"filled_shells": {"Sc 3d": {"electrons_per_atom": 2.0, "centre_eV": -3.18, "lower_mark_eV": -7.9, "upper_mark_eV": -1.1}, "Ni 3d": {"electrons_per_atom": 8.9, "centre_eV": -2.48, "lower_mark_eV": -4.2, "upper_mark_eV": -1.5}, "As 4s": {"electrons_per_atom": 1.6, "centre_eV": -12.52, "lower_mark_eV": -13.1, "upper_mark_eV": -10.3}, "As 4p": {"electrons_per_atom": 4.0, "centre_eV": -4.71, "lower_mark_eV": -6.5, "upper_mark_eV": -1.9}}, "states_at_the_fermi_level_per_eV_per_atom": 0.084, "mean_states_per_eV_per_atom_in_ranges_from_the_fermi_level": {"−1.5 to 0 eV": 0.36, "−0.3 to 0 eV": 0.035, "0 to 0.3 eV": 0.28, "0 to 1.5 eV": 0.62}, "shares_at_the_fermi_level_percent": {"Sc 3d": 51, "Ni 3d": 24, "As 4p": 19, "As 4s": 1, "the rest": 5}, "states_at_the_fermi_level_per_eV_per_atom_of_its_element": {"Sc 3d": 0.13, "Ni 3d": 0.06, "As 4s": 0.003, "As 4p": 0.047}}, "ground_state": {"method": "r²SCAN", "program": "our DFT code", "energy_above_hull_meV_per_atom": 30, "magnetic_order": "none"}, "notes_on_the_results": {"notes": ["Within 1.5 eV of the Fermi level the density of states, per eV and atom and averaged over about 0.1 eV, is highest (1.04) at +0.90 eV. Within 1.5 eV of the Fermi level it is lowest (0.030) at −0.15 eV.", "The remaining notes are on the crystal's structure and ground state.", "The crystal lies 30 meV per atom above another structure of this formula, one built by analogy with a form of ScNiP, in space group Pnma."]}, "run_times": {"this_property": ["Our DFT code, r²SCAN single point with density of states (6 atoms, 600 k-points, 3,610-point k-mesh for the density of states): 1.7 min on 4 vCPUs (Intel Xeon)."]}}